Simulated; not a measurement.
{"formula": "Ag(XeF2)2(PF6)", "space_group": "I4/mcm", "property": "Seebeck coefficient against doping and temperature", "of": {"carriers": "electrons"}, "method": {"name": "Boltzmann equation at a constant relaxation time, on r²SCAN's bands with spin–orbit coupling and without rVV10", "program": "The DFT code and BoltzTraP2 26.3.1", "known_error": "In our only tests with gaps over 1 eV in r²SCAN, on three oxides and TiCoSb, whose gaps reach 2.2 eV, it fell short of all 14 measured coefficients, typically by a third."}, "notes": ["BoltzTraP2 interpolated the bands from 136 k-points that symmetry leaves distinct, and misses further points near the edges by about 1 meV.", "Each mass is that of one parabolic band with as many electrons and the same conductivity or Seebeck coefficient.", "The values without an axis are for grains of all orientations side by side.", "While one sign of carrier conducts, the coefficient depends on how the relaxation time changes with energy, and not on its length. The second set of values has scattering in proportion to the density of states, which in doped crystals missed measurements by more, nearly always falling short, and sometimes had the wrong sign.", "Doping only moves the Fermi level in the static crystal's bands, which is crude at 10²¹ per cm³. Phonon drag and polarons are left out, and whether the crystal can be so doped or so heated isn't calculated.", "The remaining notes are on the crystal's structure and ground state.", "A measured crystal that otherwise matches it is reported with a distortion to a lower symmetry, which the calculated one lacks.", "r²SCAN+rVV10 puts Cu's and Ag's filled d levels too high, so such a compound's gap is typically 1 to 2 eV too narrow, and can close."], "caution": "Some of these results are doubtful; see the notes after them.", "values": {"net_doping_per_cm3": [1e+18, 1e+19, 1e+20, 1e+21], "seebeck_coefficient_microvolt_per_K": {"300 K": [-588, -391, -206, -83], "600 K": [-697, -499, -305, -132], "900 K": [-746, -548, -352, -162]}, "seebeck_coefficient_with_scattering_by_density_of_states_microvolt_per_K": {"300 K": [-523, -326, -144, -39], "600 K": [-624, -426, -234, -88], "900 K": [-687, -489, -294, -125]}, "seebeck_coefficient_by_axis_microvolt_per_K": {"a": {"300 K": [-586, -389, -204, -82], "600 K": [-696, -498, -304, -134], "900 K": [-746, -548, -352, -163]}, "c": {"300 K": [-596, -399, -213, -84], "600 K": [-700, -502, -307, -129], "900 K": [-745, -548, -351, -160]}}, "conductivity_over_relaxation_time_1e18_per_ohm_m_s": {"300 K": [0.014, 0.14, 1.4, 13], "600 K": [0.013, 0.13, 1.3, 12], "900 K": [0.012, 0.12, 1.2, 11]}, "conductivity_over_relaxation_time_by_axis_1e18_per_ohm_m_s": {"a": {"300 K": [0.017, 0.17, 1.7, 15], "600 K": [0.015, 0.15, 1.5, 14], "900 K": [0.014, 0.14, 1.4, 13]}, "c": {"300 K": [0.009, 0.09, 0.91, 8.8], "600 K": [0.0087, 0.087, 0.86, 8.0], "900 K": [0.0079, 0.079, 0.78, 7.2]}}, "undoped_seebeck_coefficient_microvolt_per_K": {"900 K": 341}, "undoped_seebeck_coefficient_with_scattering_by_density_of_states_microvolt_per_K": {"900 K": 340}, "undoped_seebeck_coefficient_by_axis_microvolt_per_K": {"a": {"900 K": 112}, "c": {"900 K": 682}}, "undoped_conductivity_over_relaxation_time_1e18_per_ohm_m_s": {"900 K": 0.00044}, "undoped_conductivity_over_relaxation_time_by_axis_1e18_per_ohm_m_s": {"a": {"900 K": 0.0004}, "c": {"900 K": 0.00053}}, "undoped_carriers_of_each_sign_per_cm3": {"900 K": 1.3e+16}, "fermi_level_above_the_conduction_band_bottom_eV": {"300 K": [-0.11, -0.05, 0.02, 0.15], "600 K": [-0.28, -0.16, -0.04, 0.12], "900 K": [-0.48, -0.3, -0.12, 0.09]}, "conductivity_mass_in_electron_masses": {"300 K": [2.0, 2.0, 2.0, 2.2], "600 K": [2.1, 2.1, 2.2, 2.4], "900 K": [2.4, 2.4, 2.4, 2.6]}, "seebeck_mass_in_electron_masses": {"300 K": [2.1, 2.1, 2.2, 2.9], "600 K": [2.4, 2.4, 2.5, 2.6], "900 K": [2.4, 2.4, 2.4, 2.3]}, "highest_power_factor_over_relaxation_time_1e10_W_per_m_K2_s": {"300 K": 8.7, "600 K": 21, "900 K": 29}, "doping_at_that_power_factor_per_cm3": {"300 K": 9e+20, "600 K": 8e+20, "900 K": 9e+20}, "seebeck_coefficient_at_that_power_factor_microvolt_per_K": {"300 K": -86, "600 K": -148, "900 K": -172}, "with_a_coefficient_of_at_least_100_microvolt_per_K": {"highest_power_factor_over_relaxation_time_1e10_W_per_m_K2_s": {"300 K": 8.5}, "doping_at_that_power_factor_per_cm3": {"300 K": 6e+20}, "seebeck_coefficient_at_that_power_factor_microvolt_per_K": {"300 K": -101}}, "gap_of_these_bands_eV": 1.67}, "structure": {"cell": {"a": 8.211, "c": 12.675}, "sites": [["Ag", "4d", 0, 0.5, 0], ["P", "4c", 0, 0, 0], ["Xe", "8e", 0.25, 0.25, 0.25], ["F", "8f", 0, 0, 0.1276], ["F", "16k", 0.0838, 0.1786, 0], ["F", "16l", 0.116, 0.616, 0.1464]], "relaxed_in": "r²SCAN+rVV10", "starting_structure": "a measured one from the Crystallography Open Database"}, "ground_state": {"method": "r²SCAN+rVV10", "program": "dft", "energy_above_hull_meV_per_atom": 0, "magnetic_order": "none"}, "notes_on_the_results": {"notes": ["The bands have a gap of 1.67 eV, against a gap of 1.71 eV without spin–orbit coupling.", "Within 0.3 eV of their bottom, the conduction bands have minima at the zone-boundary point k = (0, 0, 1) (one valley) and at the zone-boundary point k = (0, 0, 1) (one valley, 0.28 eV higher). Here k is in the reciprocal axes of the conventional cell. Valleys with a barrier of under 15 meV between them count as one.", "The undoped values hang on the gap, and the coefficient above all on the assumption that electrons and holes have the same relaxation time. At 900 K they hold only for a perfect crystal, since a real one's defects can outnumber so few carriers. At 900 K the coefficient can be tens of μV/K off, since the sums count no state over 18 kT from the Fermi level. At 300 and 600 K the gap is too wide for the sums to give them.", "The highest power factor is sought among the dopings of 10¹⁷ to 10²¹ per cm³ that give the coefficient the carriers' own sign, and leave the Fermi level within 0.5 eV of the gap. At 300 K its coefficient is under 100 μV/K in size, so the carriers' own conduction of heat would leave a poor thermoelectric.", "The remaining notes are on the crystal's structure and ground state.", "Its volume ends 6% smaller than in the measured structure from which it began. The calculation leaves out thermal and zero-point expansion.", "The crystal's relaxation began in space group I-4c2 with 28 atoms in the primitive cell, and ended within 0.03 Å of the higher symmetry of space group I4/mcm."]}, "run_times": {"this_property": ["r²SCAN single point (28 atoms, 3×3×3 k-mesh): 19 s on 4 vCPUs (AMD EPYC).", "r²SCAN single point (28 atoms, 5×5×5 k-mesh): 17 s on 16 vCPUs (AMD EPYC).", "r²SCAN single point with band energies, 2 runs (28 atoms, 3×3×3 k-mesh): 15 s (bands at 19 k-points) and 19 s (bands at 37 k-points) on 16 vCPUs (AMD EPYC).", "r²SCAN single point with band energies (28 atoms, 3×3×3 k-mesh, bands at 6 k-points): 24 s on 4 vCPUs (AMD EPYC).", "r²SCAN+SOC single point with band energies, 3 runs (28 atoms, 3×3×3 k-mesh): from 41 s (bands at 38 k-points) to 4.6 min (bands at 120 k-points) on 16 vCPUs, summing to 6.7 min.", "BoltzTraP2, band interpolation and Boltzmann transport (28 atoms, 12 bands, 136 irreducible k-points): 5 s on 4 vCPUs (AMD EPYC).", "BoltzTraP2, band interpolation and search for valleys (28 atoms, 12 bands, 136 irreducible k-points): 2 s on 4 vCPUs (AMD EPYC).", "Together these used 2.1 vCPU-hours."]}}